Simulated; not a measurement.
{"formula": "FrPaBr6", "space_group": "R-3m", "property": "refractive index and optical absorption", "method": {"name": "r²SCAN+rVV10 by independent particles, moved to HSE06's gap, without excitons, local fields, phonons or spin–orbit coupling", "program": "dft", "known_error": "In our tests on 54 crystals with direct gaps over 1.2 eV, it missed the refractive index measured below the gap by 3% on average, while Abbe numbers were about a quarter too high, and absorption near the edge was often only half the measured."}, "notes": ["If p, d or f levels of Pa form a band edge, spin–orbit coupling mixes them, which can brighten a weak or forbidden transition, though not one that parity forbids. r²SCAN+rVV10 misplaces the f levels of Pa, so the transitions from or to them are unreliable.", "The onsets share the error of HSE06's gap. In our three tests on gaps that end in an empty f level, HSE06 without spin–orbit coupling lay 0 to 1.1 eV above the measured optical gap.", "Coordinates of k are in the reciprocal axes of the conventional cell.", "The remaining notes are on the crystal's structure and ground state.", "Nearly all the compounds of Fr from which the hull is built are copies of like elements' compounds, so a missing competing phase is likelier than usual.", "Few compounds of Pa have been made, so a missing competing phase is likelier than usual.", "Where empty 5f levels set the gap, that in r²SCAN+rVV10 can be far narrower than a hybrid functional's, and we haven't tested it against measurement.", "With spin–orbit coupling a gap in r²SCAN+rVV10 is usually too narrow, so it needn't be nearer the real one than the gap without."], "caution": "Some of these results are doubtful; see the notes after them.", "values": {"refractive_index_at_long_wavelengths": 1.84, "electronic_permittivity": 3.39, "refractive_index_at_589_nm": 1.91, "refractive_index_at_589_nm_by_polarisation": {"across c": 1.91, "along c": 1.9}, "birefringence_at_long_wavelengths": 0.001, "birefringence_at_589_nm": 0.001, "abbe_number": 16, "onset_of_direct_absorption_at_1_per_μm_eV": 3.6, "onset_above_band_gap_eV": 0.25, "onset_of_direct_absorption_at_10_per_μm_eV": 3.66, "direct_absorption_at_589_nm_per_μm": 0, "efficiency_of_an_ideal_solar_cell_0.5_μm_thick_by_direct_absorption_percent": 0.9}, "structure": {"cell": {"a": 7.473, "c": 20.39}, "sites": [["Fr", "3a", 0, 0, 0], ["Pa", "3b", 0, 0, 0.5], ["Br", "18h", 0.1701, 0.8299, 0.4231]], "relaxed_in": "r²SCAN+rVV10", "starting_structure": "a guess, made by putting other elements into another crystal's structure, with its cell estimated from like compounds, by learned potentials and a fit to DFT's volumes"}, "ground_state": {"method": "r²SCAN+rVV10", "program": "dft", "energy_above_hull_meV_per_atom": 0, "magnetic_order": "none"}, "notes_on_the_results": {"notes": ["Every transition is moved up by 1.18 eV, which makes the least direct gap 3.35 eV, as in HSE06. That is also its band gap.", "The transition across r²SCAN+rVV10's least direct gap, at the zone-boundary point k = (0, 0, 1.5), is forbidden or nearly so: its Kane energy 2|p|²/m is under 0.01 eV. No transition at that point up to 3.0 eV higher has a mean Kane energy of 1 eV.", "Up to 10 eV, the mean ε₂, smoothed by 0.1 eV, has peaks of 2.1 at 3.9 eV, 1.7 at 5.1 eV and 4.8 at 6.7 eV.", "Spin–orbit coupling, which is left out, narrows the least direct gap by 0.26 eV, and may move the onsets by as much."]}, "run_times": {"this_property": ["HSE06 single point with band energies (8 atoms, 3×3×3 k-mesh, bands at 3 k-points): 81 s on 16 vCPUs (Intel Xeon).", "r²SCAN+rVV10 single point with independent-particle optics, 2 runs (8 atoms, 4×4×4 k-mesh): 46 s (1 k-point for the optics, 31 empty bands) and 7.2 min (67 empty bands, k·p interpolation between the k-points) on 4 vCPUs (Intel Xeon).", "Together these used 54 vCPU-minutes."]}}